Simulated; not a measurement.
{"formula": "Ca3CuAl3", "space_group": "C2/m", "property": "plasma frequency and Fermi velocity", "method": {"name": "r²SCAN", "program": "The DFT code and BoltzTraP2 26.3.1", "known_error": "In our tests on 28 metals, its plasma frequencies missed the measured ones by 13% in the median and were mostly too high, most of all in the magnets Fe and FeSn, at 1.7 and 2.6 times the measured."}, "notes": ["BoltzTraP2 interpolated the bands from 3946 irreducible k-points. The sums over the Fermi surface are at 300 K, without spin–orbit coupling. The plasma frequency is Drude's, unscreened. All electrons are taken to have one mean free path λ, which isn't calculated. Correlations that make electrons heavier are left out."], "structure": {"cell": {"a": 11.524, "b": 4.061, "c": 15.473, "beta": 107.53}, "sites": [["Ca", "4i", 0.0077, 0, 0.3874], ["Ca", "4i", 0.1195, 0, 0.9213], ["Ca", "4i", 0.2447, 0, 0.2373], ["Cu", "4i", 0.2894, 0, 0.6216], ["Al", "4i", 0.3065, 0, 0.4627], ["Al", "4i", 0.4044, 0, 0.9218], ["Al", "4i", 0.4666, 0, 0.7662]], "relaxed_in": "r²SCAN", "starting_structure": "a calculated one from the Alexandria database"}, "values": {"plasma_frequency_eV": 3.64, "rms_fermi_velocity_1e5_m_per_s": 4.34, "resistivity_times_mean_free_path_1e-16_ohm_m2": 18.3, "lowest_plasma_frequency_eV": 2.4, "highest_plasma_frequency_eV": 5.04, "resistivity_times_mean_free_path_along_best_axis_1e-16_ohm_m2": 10.5, "resistivity_times_mean_free_path_along_worst_axis_1e-16_ohm_m2": 34.2}, "ground_state": {"method": "r²SCAN", "program": "dft", "energy_above_hull_meV_per_atom": 52, "magnetic_order": "none"}, "notes_on_the_results": {"notes": ["The plasma frequency is 5.04 eV along b, 2.94 at 14° from the normal to the ab plane and 2.40 at 14° from a, with a root mean square of 3.64. On their own k-mesh, these sums have 0.67 states per eV and atom at the Fermi level.", "The resistivity times λ is 10.5 × 10⁻¹⁶ Ω m² along b, 25.0 at 12° from the normal to the ab plane and 34.2 at 12° from a, with a harmonic mean of 18.3."]}, "run_times": {"this_property": ["r²SCAN single point with band energies, 12 runs (14 atoms, 144 k-points): from 23 s (bands at 205 k-points) to 61 s (bands at 1,316 k-points) on 16 vCPUs (AMD EPYC), summing to 7.4 min.", "BoltzTraP2, band interpolation and Boltzmann transport, 4 runs (14 atoms, 9 bands): from 2 s (64 irreducible k-points) to 13 s (1,594 irreducible k-points) on 4 vCPUs (Intel Xeon), summing to 23 s.", "BoltzTraP2, band interpolation and Boltzmann transport (14 atoms, 9 bands, 3,946 irreducible k-points): 44 s on 32 vCPUs (AMD EPYC).", "Together these used 2.4 vCPU-hours."]}}